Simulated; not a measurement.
{"formula": "LiMnVF6", "space_group": "P321", "property": "phonon spectrum", "method": {"name": "harmonic phonons by finite displacements in r²SCAN+U", "program": "The DFT code for the forces and phonopy 4.13 for the interpolation, with our own scripts for the force constants and sums", "known_error": "In our tests of r²SCAN on magnetic insulators, mostly with a U, the highest optical frequency at Γ, without any longitudinal shift, was typically 1% from the measured one and at worst 35% (17 crystals), and the entropy, which lacks the spins' part, up to 22% too low (4)."}, "notes": ["The force constants are from frozen waves at 4 distinct wavevectors, on a superlattice that is at least 9 Å across.", "The LO–TO splitting is from Born charges and ε∞ found by perturbation theory with PBEsol+U, on the crystal as relaxed in PBEsol+U, with a U of 3.9 eV on Mn and 2.4 eV on V, so the longitudinal modes and the highest frequency are less sure than the rest.", "The optical frequencies at Γ are without the shift of the longitudinal modes.", "On a superlattice under 10 Å across the displacements may be off by 5% or more, since it has few of the long waves on which they rest.", "The sums over the modes are given whether or not the crystal survives to each temperature, and leave out anharmonicity, thermal expansion and the spins' part.", "The forces are those of its calculated ferrimagnetic order at 0 K.", "An instability between the calculated wavevectors could be missed, as could a weak one to a uniform strain.", "The Debye temperature is that of a Debye spectrum with the same mean frequency, and can lie far from the usual one, which rests on the sound waves.", "The dispersion's lines are in the reciprocal axes of the conventional cell, and run from Γ up to the wave that doubles the primitive cell. A point with * is interpolated, which is least sure for the lowest branches, and can make a real mode imaginary. At ζ = 0 the longitudinal modes have their shift for that direction. On a superlattice under 10 Å across, a low mode with * can be off by half or more, as one was in our test of HfVGe.", "The remaining notes are on the crystal's structure and ground state.", "In our tests on five chlorides and bromides, the gap in r²SCAN with a U was up to 1.5 eV too narrow. We have tested no fluoride, whose gap may be several eV too narrow.", "r²SCAN+U can choose the wrong magnetic order, or give one to a crystal that really has none."], "caution": "The crystal's structure or ground state is in some doubt; see the notes after the results.", "structure": {"cell": {"a": 8.702, "c": 4.65}, "sites": [["Li", "1a", 0, 0, 0], ["Li", "2d", "1/3", "2/3", 0.5066], ["Mn", "3e", 0.6457, 0, 0], ["V", "3f", 0.314, 0, 0.5], ["F", "6g", 0.1094, 0.5314, 0.2735], ["F", "6g", 0.107, 0.2206, 0.2421], ["F", "6g", 0.2184, 0.7787, 0.7255]], "relaxed_in": "r²SCAN+U (U = 1.7 eV on Mn and 1 eV on V)", "starting_structure": "a measured one from the Crystallography Open Database"}, "values": {"has_imaginary_modes": false, "highest_frequency_cm-1": 619, "optical_frequencies_at_gamma_cm-1": [104, 107, 107, 112, 121, 121, 122, 124, 135, 135, 137, 139, 139, 162, 162, 170, 170, 191, 191, 199, 204, 208, 212, 212, 219, 222, 225, 225, 234, 234, 241, 250, 250, 253, 253, 265, 265, 275, 275, 275, 283, 289, 290, 290, 290, 300, 319, 320, 320, 332, 339, 339, 350, 350, 350, 365, 369, 369, 383, 396, 396, 406, 408, 408, 411, 411, 467, 467, 477, 477, 481, 519, 536, 547, 557, 557, 587, 587], "highest_longitudinal_frequency_at_gamma_cm-1": 619, "frequencies_at_zone_boundary_cm-1": {"M": [62, 64, 72, 80, 94, 105, 115, 116, 121, 124, 136, 138, 145, 149, 150, 157, 160, 164, 166, 178, 184, 188, 189, 198, 202, 210, 211, 214, 215, 225, 225, 231, 242, 242, 245, 248, 254, 256, 256, 264, 272, 276, 279, 280, 285, 288, 291, 301, 302, 314, 315, 325, 328, 331, 340, 348, 352, 360, 372, 375, 378, 381, 393, 400, 401, 406, 423, 434, 445, 462, 474, 478, 495, 497, 505, 549, 550, 554, 596, 604, 606], "L": [89, 92, 102, 103, 110, 115, 117, 118, 124, 133, 136, 140, 140, 141, 148, 154, 156, 159, 162, 165, 165, 168, 175, 184, 196, 196, 203, 211, 213, 218, 226, 227, 239, 241, 243, 253, 254, 262, 263, 270, 278, 283, 284, 288, 292, 296, 300, 304, 304, 312, 313, 327, 334, 339, 349, 360, 361, 368, 373, 379, 382, 388, 388, 400, 414, 416, 419, 421, 465, 478, 486, 488, 493, 498, 503, 530, 543, 543, 553, 568, 569], "A": [93, 93, 104, 104, 105, 113, 113, 125, 129, 129, 132, 135, 135, 151, 151, 154, 157, 158, 158, 169, 171, 171, 181, 190, 195, 195, 200, 209, 212, 212, 227, 227, 228, 240, 240, 242, 249, 264, 264, 276, 276, 287, 288, 290, 290, 291, 303, 303, 311, 314, 314, 322, 341, 341, 352, 365, 365, 368, 377, 377, 385, 385, 390, 394, 398, 398, 435, 461, 461, 473, 473, 490, 494, 495, 495, 522, 522, 544, 544, 553, 618]}, "dispersion_cm-1": {"(ζ, 0, 0)": {"ζ = 0": [0, 0, 0, 104, 107, 108, 112, 121, 122, 122, 124, 135, 135, 137, 139, 140, 162, 164, 170, 173, 191, 199, 200, 204, 208, 212, 212, 219, 222, 225, 228, 234, 239, 241, 249, 250, 253, 254, 265, 268, 275, 275, 278, 283, 289, 290, 290, 296, 300, 319, 320, 321, 332, 339, 339, 350, 350, 353, 365, 369, 375, 383, 396, 396, 406, 408, 408, 411, 433, 467, 474, 477, 481, 519, 536, 547, 557, 557, 587, 587, 610], "ζ = 1/4*": [32, 40, 62, 91, 97, 103, 107, 120, 124, 130, 132, 139, 140, 141, 147, 152, 159, 162, 169, 171, 188, 192, 195, 201, 207, 207, 212, 218, 220, 225, 229, 232, 238, 240, 248, 250, 254, 256, 262, 268, 271, 274, 278, 283, 285, 290, 291, 296, 303, 314, 318, 324, 330, 335, 340, 350, 351, 356, 370, 373, 374, 383, 395, 397, 403, 407, 414, 423, 435, 469, 474, 479, 481, 510, 523, 547, 554, 555, 592, 595, 609], "ζ = 1/2": [62, 64, 72, 80, 94, 105, 115, 116, 121, 124, 136, 138, 145, 149, 150, 157, 160, 164, 166, 178, 184, 188, 189, 198, 202, 210, 211, 214, 215, 225, 225, 231, 242, 242, 245, 248, 254, 256, 256, 264, 272, 276, 279, 280, 285, 288, 291, 301, 302, 314, 315, 325, 328, 331, 340, 348, 352, 360, 372, 375, 378, 381, 393, 400, 401, 406, 423, 434, 445, 462, 474, 478, 495, 497, 505, 549, 550, 554, 596, 604, 606]}, "(ζ, ζ, 0)": {"ζ = 0": [0, 0, 0, 104, 107, 108, 112, 121, 122, 122, 124, 135, 135, 137, 139, 140, 162, 164, 170, 173, 191, 199, 200, 204, 208, 212, 212, 219, 222, 225, 228, 234, 239, 241, 249, 250, 253, 254, 265, 268, 275, 275, 278, 283, 289, 290, 290, 296, 300, 319, 320, 321, 332, 339, 339, 350, 350, 353, 365, 369, 375, 383, 396, 396, 406, 408, 408, 411, 433, 467, 474, 477, 481, 519, 536, 547, 557, 557, 587, 587, 610], "ζ = 1/3*": [70, 72, 72, 85, 92, 92, 121, 121, 125, 127, 127, 135, 146, 146, 154, 157, 157, 162, 175, 184, 185, 185, 191, 191, 194, 207, 207, 214, 214, 230, 230, 237, 240, 243, 246, 246, 253, 253, 256, 266, 266, 272, 281, 281, 289, 291, 291, 304, 306, 306, 315, 326, 326, 326, 346, 346, 352, 352, 377, 377, 379, 386, 386, 395, 395, 411, 441, 441, 446, 466, 466, 469, 494, 499, 499, 550, 550, 551, 603, 603, 603], "ζ = 1/2": [62, 64, 72, 80, 94, 105, 115, 116, 121, 124, 136, 138, 145, 149, 150, 157, 160, 164, 166, 178, 184, 188, 189, 198, 202, 210, 211, 214, 215, 225, 225, 231, 242, 242, 245, 248, 254, 256, 256, 264, 272, 276, 279, 280, 285, 288, 291, 301, 302, 314, 315, 325, 328, 331, 340, 348, 352, 360, 372, 375, 378, 381, 393, 400, 401, 406, 423, 434, 445, 462, 474, 478, 495, 497, 505, 549, 550, 554, 596, 604, 606]}, "(0, 0, ζ)": {"ζ = 0": [0, 0, 0, 104, 107, 107, 112, 121, 121, 122, 127, 135, 135, 139, 139, 154, 162, 162, 170, 170, 191, 191, 199, 204, 212, 212, 215, 219, 222, 225, 225, 234, 234, 241, 249, 249, 253, 253, 265, 265, 275, 275, 282, 283, 289, 290, 290, 290, 312, 319, 320, 320, 339, 339, 350, 350, 350, 359, 365, 369, 369, 385, 396, 396, 407, 408, 408, 411, 411, 467, 467, 477, 477, 518, 536, 547, 557, 557, 587, 587, 619], "ζ = 1/4*": [63, 64, 96, 103, 103, 107, 118, 118, 121, 126, 131, 136, 138, 143, 143, 145, 151, 165, 166, 176, 179, 188, 189, 190, 199, 204, 205, 211, 217, 222, 223, 229, 230, 237, 237, 244, 252, 264, 264, 272, 282, 283, 283, 285, 287, 298, 299, 306, 309, 312, 324, 327, 333, 345, 347, 356, 358, 359, 371, 374, 374, 391, 392, 402, 405, 405, 411, 416, 446, 462, 473, 478, 490, 498, 525, 546, 550, 552, 552, 573, 618], "ζ = 1/2": [93, 93, 104, 104, 105, 113, 113, 125, 129, 129, 132, 135, 135, 151, 151, 154, 157, 158, 158, 169, 171, 171, 181, 190, 195, 195, 200, 209, 212, 212, 227, 227, 228, 240, 240, 242, 249, 264, 264, 276, 276, 287, 288, 290, 290, 291, 303, 303, 311, 314, 314, 322, 341, 341, 352, 365, 365, 368, 377, 377, 385, 385, 390, 394, 398, 398, 435, 461, 461, 473, 473, 490, 494, 495, 495, 522, 522, 544, 544, 553, 618]}}, "density_of_states": {"bin_width_cm-1": 40, "percent_of_modes": [0, 2, 7, 12, 10, 10, 11, 11, 7, 8, 6, 3, 5, 5, 2, 1]}, "mean_frequency_cm-1": 289, "mean_frequency_by_element_cm-1": {"Li": 356, "Mn": 196, "V": 320, "F": 288}, "debye_temperature_of_the_mean_frequency_K": 554, "widest_gap_cm-1": 0, "zero_point_energy_meV_per_atom": 53.7, "vibrational_free_energy_meV_per_atom": {"50 K": 54, "100 K": 52, "200 K": 42, "298 K": 23, "600 K": -73, "1000 K": -258}, "vibrational_entropy_J_per_K_mol_atoms": {"50 K": 1.1, "100 K": 5.1, "200 K": 14.4, "298 K": 22.1, "600 K": 37.9, "1000 K": 50.2}, "isochoric_heat_capacity_J_per_K_mol_atoms": {"50 K": 2.9, "100 K": 9.2, "200 K": 17.4, "298 K": 20.9, "600 K": 23.8, "1000 K": 24.5}, "isochoric_specific_heat_at_298_K_J_per_g_K": 0.828, "mean_on_site_force_constant_N_per_m": {"Li": 55, "Mn": 155, "V": 398, "F": 112}, "rms_displacement_along_one_axis_at_298_K_Å": {"Li": 0.122, "Mn": 0.088, "V": 0.077, "F": 0.106}, "rms_displacement_along_one_axis_at_0_K_Å": {"Li": 0.087, "Mn": 0.045, "V": 0.04, "F": 0.063}, "rms_displacement_by_axis_at_298_K_Å": {"Li": {"c": 0.139, "perpendicular to c": 0.113}, "Mn": {"c": 0.083, "perpendicular to c": 0.09}, "V": {"c": 0.077, "perpendicular to c": 0.078}, "F": {"c": 0.108, "perpendicular to c": 0.105}}}, "ground_state": {"method": "r²SCAN+U", "program": "dft", "energy_above_hull_meV_per_atom": 0, "magnetic_order": "ferrimagnetic", "kind_of_order_is_decided_in_this_method": false}, "notes_on_the_results": {"notes": ["The zone's boundary is listed only where a wave doubles the cell. The softest mode there has 50% of its kinetic energy on F, 25% on Mn and 22% on V, and moves the atoms mostly perpendicular to c.", "The spectrum has no gap wider than 6 cm⁻¹.", "The remaining notes are on the crystal's structure and ground state.", "The magnetic order is undecided, since the lowest states are too close to rank with confidence."]}, "run_times": {"this_property": ["r²SCAN+U single point, 129 runs (spin-polarised): from 27 s (27 atoms, 96 k-points) to 8.5 min (54 atoms, 48 k-points) on 16 vCPUs, summing to 5.7 h.", "PBEsol+U single point, 3 runs (27 atoms, spin-polarised): from 27 s (36 k-points) to 70 s (180 k-points) on 4 vCPUs, summing to 2.3 min.", "PBEsol+U search for the lowest filling of the orbitals (27 atoms, 16 k-points, spin-polarised, light settings): 2.6 min on 4 vCPUs (AMD EPYC).", "PBEsol+U relaxation (27 atoms, 36 k-points, spin-polarised, 6 steps): 95 s on 4 vCPUs (Intel Xeon Platinum 8488C).", "PBEsol+U single point with band energies, 2 runs (27 atoms, 180 k-points, spin-polarised): 99 s (bands at 20 k-points) and 2.1 min (bands at 56 k-points) on 4 vCPUs (Intel Xeon).", "PBEsol+U DFPT permittivity and Born charges with their ground state (27 atoms, 45 k-points, further k-points of its own for the field's response, spin-polarised): 1.9 min on 16 vCPUs (Intel Xeon).", "phonopy, phonon spectrum and thermal properties from given force constants (27 atoms): 17 s on 4 vCPUs (Intel Xeon).", "phonopy, phonon density of states from given force constants (27 atoms): 6 s on 4 vCPUs (Intel Xeon).", "phonopy, phonon dispersion from given force constants (27 atoms): 2 s on 4 vCPUs (Intel Xeon).", "Together these used 92 vCPU-hours."]}}